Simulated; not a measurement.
{"property": "formation energy and charge levels of a defect in a 2D semiconductor or insulator", "host": "monolayer PtSe₂ (1T)", "formula": "PtSe2", "defect": "Sn on a site of Pt", "symbol": "Sn_Pt", "series": ["Atoms on a site of Pt, in monolayer PtSe₂, with what is put in changing", "Monolayers with Sn on the site of a cation, with the host changing"], "method": "Plane-wave PAW DFT in our DFT code, on a free-standing monolayer that repeats only in its plane, with no symmetry and no vibrations. r²SCAN+rVV10 made 49 rough relaxations in a cell of 36 sites at one k-point, from different sites, remade bonds, random moves and net spins, and from the lowest neutral shapes among 120 relaxations in a learned potential. The search had no starts from the learned potential PET-MAD. In 3,051 other cases its starts gave a neutral form over 0.1 eV (4% of a typical gap) below the other first starts' in 1.0%, and such a form of another defect in 2.4%. That test covered only neutral states. r²SCAN+rVV10 relaxed the lowest few at each charge in the main cell of 75 sites at Γ, and HSE06, which has no dispersion here, relaxed the lowest few of those, and each charge's shape at the next. r²SCAN+rVV10 also tried HSE06's lowest. rev-vdW-DF2 relaxed only r²SCAN+rVV10's lowest, or failing that HSE06's. Each of these three functionals has its own lattice, which is held. Forces were brought under 0.025 eV/Å. The charges from −2 to +2 were tried. The screened hybrid is a single point on HSE06's structure. It is r²SCAN with a share of exact exchange that follows the sheet's calculated screening, from 6% at short range to 100% at long range. Spin–orbit coupling is only in the values that name it, which are single points with any moment along the normal. Each listed charge's lowest state in the main cell was tested by our DFT code's search for lower electronic states. A charged cell is corrected to a lone defect by our own form of the dielectric-slab correction (after Komsa and others, Phys. Rev. X 4, 031044), with r²SCAN+rVV10's static polarisabilities and the far atoms' potentials.", "lab_check_and_known_error": "This kind missed its lab check for levels, sites and ionisation energies, and passed it for the type of doping. The levels were measured by tunnelling in Mo and W dichalcogenides on substrates, while these sheets are free, and are themselves uncertain by 0.1 to 0.35 eV. With spin–orbit shifts added, HSE06's one-electron levels missed 21 measured depths by 0.30 eV on average (14% of the gap, against a mark of 10%), mostly by being shallower, and ordered 87% of clearly different pairs rightly. Its charge transition levels missed 12 by 0.29 eV (15%), the screened hybrid's by 0.27 (14%), and both ordered only 55% rightly. HSE06 had the measured type of doping in 24 of 26 cases, and the site, shape or spin in 10 of 14, some of them measured on thicker crystals, and two hosts' ionisation energies missed by 3% on average. Before doubtful measurements were set aside those were 25 of 29, 10 of 15 and, for three hosts, 6%. No formation energy was checked against a measurement. In r²SCAN+rVV10, and mostly in Mo and W dichalcogenides, a cell about twice as large moved formation energies and levels by 0.02 eV on average (under 1% of the mean energy or gap), though a shallow carrier's can move by 0.2. In that functional VASP repeated 49 formation energies to 0.02 eV on average (0.7% of their mean size), and 99 levels to under 0.01 eV (0.3% of the gap). In 59 cases from across this kind, a search with three times the starts found an HSE06 state that was over 0.1 eV lower (4% of a typical gap) at 10 of 195 charges, by up to 0.85 eV, though at none in a Mo or W dichalcogenide.", "definitions": "A defect counts as named while its guests stay near their sites and no other atom leaves its own by most of a bond. Other defects of the same atoms, such as swaps, weren't searched in full. Charge transition levels are thermodynamic, between the lowest shapes and spins found at each charge, and include the weakly screened energy of charging a sheet in vacuum. Of the band gaps, only the screened hybrid's and G₀W₀'s have that energy too, so a level just beyond another method's edge (a negative depth) can be inside a free sheet's gap. The screened hybrid's depths can be a few tenths of an eV too large, as its gap is mostly wider than G₀W₀'s and lacks spin–orbit coupling. A substrate or a dielectric would narrow the gap, and make donors and acceptors shallower. A carrier spreads over the cell if its mean weight on the outer half of the atoms is over 60% of that on all. A charge that is only such a carrier isn't counted, and a method that doesn't hold a charge has no value for its levels. A defect that is positive at mid-gap acts as a donor, and one that is negative as an acceptor, while a neutral one may still be a deep trap. There two charges are given where a level lies within 0.1 eV, and a neutral defect's spread carrier counts as given up. The screening length is 2π times the in-plane polarisability. One-electron levels are Kohn–Sham eigenvalues above that method's valence band, aligned by the far atoms with no charge correction. They're among the ten bands on either side of the last filled one, less those that spread over the cell. Without spin or spin–orbit coupling each holds two electrons. HSE06's solid reservoirs have r²SCAN+rVV10's cells, which are scaled to its own minimum unless they hold layers, chains or molecules. In a limit that is rich in one of the host's elements, the monolayer sets the other's, and no further compound is considered. A method in which the monolayer is unstable against its elements has no such limits. Heights count from the bent sheet, and nearest atoms are in Å from the defect's middle, with z along the normal. Moments are Hirshfeld's. A small v is a vacancy.", "notes": ["HSE06 suits metals poorly, so its formation energies that rest on metallic Pt are less sure, though the levels don't rest on that. In HSE06, r²SCAN+rVV10 and rev-vdW-DF2 that metal has a cohesion of about 4.9, 6.1 and 5.9 eV an atom.", "At the charge +2, r²SCAN+rVV10 didn't hold a further hole at the defect.", "At the charge +1, r²SCAN+rVV10 didn't hold a further hole at the defect.", "In HSE06 the level to the charge -2 lies well inside the conduction band, and isn't listed.", "In the screened hybrid the charge -1 is stable over less than 0.15 eV, which is within the method's error."], "host_values": {"lattice_constants_Å": {"HSE06": [3.692], "r²SCAN+rVV10": [3.684], "rev-vdW-DF2": [3.719]}, "bonds_in_HSE06_Å": {"Pt–Se": [2.5]}, "band_gap_eV": {"HSE06": 1.98, "screened hybrid": 2.47, "r²SCAN+rVV10": 1.57, "rev-vdW-DF2": 1.3, "r²SCAN+rVV10 with spin–orbit coupling": 1.4, "G₀W₀ from r²SCAN, on HSE06's structure": 2.35}, "valence_band_from_the_vacuum_eV": {"HSE06": -6.13, "screened hybrid": -6.44, "r²SCAN+rVV10": -5.95, "rev-vdW-DF2": -5.86, "r²SCAN+rVV10 with spin–orbit coupling": -5.75}, "static_screening_length_in_r²SCAN+rVV10_Å": 45.9, "formation_energy_eV_per_formula_unit": {"HSE06": -1.55, "r²SCAN+rVV10": -1.06, "rev-vdW-DF2": -0.88}}, "formation_energy_when_neutral_eV": {"caution": "Some of these results are doubtful; see the notes after them.", "from α-Sn and fcc Pt": {"HSE06": 0.0, "r²SCAN+rVV10": -0.41, "rev-vdW-DF2": -0.33}, "on the two limits": "They are lower bounds, since a guest's own compounds with the host's elements may form first, which can raise them by several eV.", "Pt-rich, with Sn from α-Sn": {"HSE06": 0.0, "r²SCAN+rVV10": -0.41, "rev-vdW-DF2": -0.33}, "Se-rich, with Sn from α-Sn": {"HSE06": -1.55, "r²SCAN+rVV10": -1.47, "rev-vdW-DF2": -1.21}, "notes_on_the_results": {"caution": ["The defect overlaps its images, so this value depends on the cell's size. In r²SCAN+rVV10 it moves by +0.14 eV from Γ to the zone's boundary."]}}, "charge_with_the_Fermi_level_at_mid_gap": {"HSE06": "0", "screened hybrid": "0", "r²SCAN+rVV10": "0", "rev-vdW-DF2": "0"}, "charges_stable_within_the_gap": {"HSE06": [0], "screened hybrid": [0, -1]}, "charge_transition_levels": [{"transition": "(0/-1)", "from_the_vacuum_eV": {"HSE06": -3.88, "screened hybrid": -3.99, "r²SCAN+rVV10": -4.05, "r²SCAN+rVV10 with spin–orbit coupling": -4.04}, "above_the_valence_band_eV": {"HSE06": 2.25, "screened hybrid": 2.45, "r²SCAN+rVV10": 1.9, "r²SCAN+rVV10 with spin–orbit coupling": 1.71}, "below_the_conduction_band_eV": {"HSE06": -0.27, "screened hybrid": 0.02, "r²SCAN+rVV10": -0.33, "r²SCAN+rVV10 with spin–orbit coupling": -0.32}}], "agreement_of_the_methods": "HSE06, r²SCAN+rVV10 and rev-vdW-DF2 disagree on the sign of the formation energy from the elements, and span 0.41 eV, or 100% of the largest. HSE06, screened hybrid, r²SCAN+rVV10 and rev-vdW-DF2 agree on its charge at mid-gap. From the vacuum, the 3 functionals' (0/-1) levels span 0.17 eV, or 9% of HSE06's gap.", "states": [{"charge": 0, "method": "HSE06", "net_spin_μB": 0, "structure": "One Sn lies on a site of Pt, with 6 Se at 2.68 Å.", "Bader_charges_e": ["Sn +1.39"], "one_electron_levels_in_the_gap_eV": {"HSE06": [], "r²SCAN+rVV10 with spin–orbit coupling": []}, "nearest_atoms": ["Sn 0.00 0.00 0.00", "Se 0.00 2.29 1.39", "Se 1.98 -1.14 1.40", "Se -1.98 -1.14 1.40", "Se 0.00 -2.29 -1.40", "Se -1.98 1.15 -1.40", "Se 1.98 1.15 -1.40", "Pt -1.85 3.21 0.00", "Pt 1.86 -3.21 0.00", "Pt 3.71 0.00 0.00", "Pt -1.86 -3.21 0.00", "Pt -3.71 0.00 0.00", "Pt 1.86 3.21 0.00"]}, {"charge": -1, "method": "HSE06", "net_spin_μB": 1, "structure": "One Sn lies on a site of Pt, with 6 Se at 2.67 (×3) and 2.69 (×3) Å.", "largest_moments_μB": ["Pt 0.11", "Pt 0.08", "Pt 0.08", "Se 0.05"], "Bader_charges_e": ["Sn +1.39"], "one_electron_levels_in_the_gap_eV": {"HSE06": ["1.77: up, filled, 63% on Se, 36% on Pt"], "r²SCAN+rVV10 with spin–orbit coupling": ["1.33: filled"]}, "charge_correction_eV": 0.73, "nearest_atoms": ["Sn 0.00 0.00 -0.02", "Se 1.98 1.14 -1.41", "Se 0.00 -2.28 -1.41", "Se -1.98 1.14 -1.40", "Se 0.00 2.30 1.38", "Se -1.99 -1.15 1.38", "Se 1.99 -1.15 1.38", "Pt 1.86 -3.21 -0.01", "Pt 3.71 -0.01 -0.01", "Pt -1.86 3.22 -0.01", "Pt 1.85 3.22 -0.01", "Pt -3.72 0.00 -0.01", "Pt -1.87 -3.21 -0.01"]}], "run_times": ["r²SCAN+rVV10 single point in our DFT code (36 atoms): 16 s on 4 vCPUs (AMD EPYC).", "r²SCAN+rVV10 rough relaxations of the search, up to eight in turn, in our DFT code, 13 runs (36 atoms): 33 to 928 s each on 4 vCPUs (AMD EPYC 9755).", "relaxations with a learned potential, and not DFT (36 atoms): 2 s on one shared H100.", "r²SCAN+rVV10 single point in our DFT code, 5 runs (75 atoms): 33 to 128 s each on 16 vCPUs (AMD EPYC, AMD EPYC 9755).", "r²SCAN+rVV10 relaxation in our DFT code, 7 runs (75 atoms): 68 to 237 s each on 16 vCPUs (AMD EPYC 9755, Intel Xeon 6975P-C).", "HSE06 single point in our DFT code (75 atoms): 15 s on one H200.", "HSE06 relaxation in our DFT code, 3 runs (75 atoms): 11 to 17 s each on one H100.", "HSE06 search for a lower electronic state in our DFT code, 3 runs (75 atoms): 26 to 101 s each on one H100.", "r²SCAN+rVV10 search for a lower electronic state in our DFT code, 3 runs (75 atoms): 283 to 1,701 s each on 16 vCPUs (AMD EPYC 9755, Intel Xeon 6975P-C).", "screened hybrid single point in our DFT code (75 atoms): 23 s on one H200.", "screened hybrid single point with a search for a lower electronic state in our DFT code, 3 runs (75 atoms): 38 to 96 s each on one H100.", "rev-vdW-DF2 single point in our DFT code (75 atoms): 21 s on 16 vCPUs (AMD EPYC).", "rev-vdW-DF2 relaxation with a search for a lower electronic state in our DFT code, 3 runs (75 atoms): 69 to 243 s each on 16 vCPUs (AMD EPYC 9755).", "r²SCAN+rVV10 spin–orbit single point in our DFT code (75 atoms): 12 s on one H100.", "r²SCAN+rVV10 spin–orbit single point with a search for a lower electronic state in our DFT code, 3 runs (75 atoms): 19 to 35 s each on one H100."]}